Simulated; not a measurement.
{"formula": "Li3ScBr4Cl2", "space_group": "C2", "property": "spin–orbit splittings at the band edges", "method": {"name": "r²SCAN with spin–orbit coupling", "program": "dft", "known_error": "In our tests on 11 semiconductors with no atom heavier than tellurium, r²SCAN's split-off energies were typically 5% under the measured ones (in Carrier and Wei, arXiv:cond-mat/0403409), while its gaps are usually too narrow, and its spin splittings have had only one test against measurement (Sakano et al., arXiv:1205.3005)."}, "notes": ["The bands, and so the gap, were made self-consistent with spin–orbit coupling, with no atom moved.", "Coordinates of k are in the reciprocal axes of the conventional cell.", "The remaining notes are on the crystal's structure and ground state.", "The gap of a halide in r²SCAN is typically 25 to 35% too narrow, by our tests."], "values": {"r²SCAN_gap_without_the_coupling_eV": 3.61, "r²SCAN_gap_with_the_coupling_eV": 3.55, "valence_top_at": "Γ", "conduction_bottom_at": "zone-boundary point k = (0, 1, 0)", "valence_spin_splitting_meV": 0, "valence_spin_splitting_coefficient_α_eV_Å": 0.05, "conduction_spin_splitting_meV": 0, "conduction_spin_splitting_coefficient_α_eV_Å": "under 0.05"}, "structure": {"cell": {"a": 6.632, "b": 11.445, "c": 6.69, "beta": 109.83}, "sites": [["Li", "2a", 0, 0, 0], ["Li", "2a", 0, 0.3268, 0], ["Li", "2b", 0, 0.5284, 0.5], ["Sc", "2a", 0, 0.6657, 0], ["Br", "4c", 0.2377, 0.5017, 0.252], ["Br", "4c", 0.2461, 0.829, 0.239], ["Cl", "4c", 0.243, 0.6573, 0.7831]], "relaxed_in": "r²SCAN", "starting_structure": "a calculated one, made by putting other elements into a structure from the Materials Project or the Crystallography Open Database and relaxing it with the learned potential PET-OMat"}, "ground_state": {"method": "r²SCAN", "program": "dft", "energy_above_hull_meV_per_atom": 9, "magnetic_order": "none"}, "notes_on_the_results": {"notes": ["Without the coupling, the conduction edge at the zone-boundary point k = (0, 1, 0) has three levels within 270 meV. With it, the second pair of levels there lies 167 meV higher than the first, and the third 273 meV higher. The closest fit to one threefold level has a split-off energy of 34 meV. That doesn't count as a value, since unrelated levels can fit so small an energy by chance.", "Without the coupling, the valence edge isn't a threefold level that lies clear of the other bands, so it gets no split-off energy.", "Spins at the valence edge: the band's two branches lie within 1 meV of each other. Near Γ they part by 2αk, with a linear coefficient α of 0.05 eV Å along [0 1 0] and next to nothing across it. The spins keep mostly to one axis, along [0 1 0]. Their component along it makes up 92% of their squared length, with each direction of k weighted by its splitting squared. Rashba's pattern makes up 3% of the spins' squared length, with the same weights.", "Spins at the conduction edge: the band's two branches lie within 1 meV of each other. Near the zone-boundary point k = (0, 1, 0) they have no splitting that is linear in k, or one with a coefficient under 0.05 eV Å. The fit gives about 0.005, which is too small to be resolved here."]}, "run_times": {"this_property": ["r²SCAN+SOC single point with band energies (10 atoms, 36 k-points, with a search for the band edges over many further k-points): 13 s on 16 vCPUs (AMD EPYC)."]}}